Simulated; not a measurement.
{"formula": "Hg3Te2Br2", "space_group": "I2_13", "property": "surface energy and band edges", "of": {"face": "(3 1 0)", "terminations": ["half a plane of Hg, with HgTe at 0.55 Å beneath it as cut", "half a plane of Hg, with HgTe at 0.55 Å beneath it as cut"]}, "method": {"name": "r²SCAN+rVV10 on a slab", "program": "dft"}, "notes": ["The cut leaves half of one plane on each side, and a face that ends in a whole plane can have very different values.", "The slab's two sides end in the same planes, but their atoms may lie differently, so its energy and stress are their means, and any pair of numbers has one for each.", "The slab is bare and stoichiometric. A learned potential (PET-OMat) chose its cut and starting positions, from which r²SCAN+rVV10 relaxed it, with its middle held.", "The values leave out spin–orbit coupling.", "The remaining notes are on the crystal's structure and ground state.", "The gap in r²SCAN+rVV10 is typically 20 to 30% too narrow, by our tests."], "caution": "Some of these results are doubtful; see the notes after them.", "structure": {"cell": {"a": 9.574}, "sites": [["Hg", "12b", 0.3084, 0, 0.25], ["Te", "8a", 0.2794, 0.2794, 0.2794], ["Br", "8a", 0.0199, 0.0199, 0.0199]], "relaxed_in": "r²SCAN+rVV10", "starting_structure": "a measured one from the Crystallography Open Database", "slab": {"atoms": 112, "thickness_A": 12.1, "surface_cell": {"a": 15.88, "b": 19.15, "gamma": 72.5}}}, "values": {"mean_surface_energy_J_per_m2": null, "ionisation_energy_eV": null, "electron_affinity_eV": null}, "ground_state": {"method": "r²SCAN+rVV10", "program": "dft", "energy_above_hull_meV_per_atom": 0, "magnetic_order": "none"}, "notes_on_the_results": {"notes": ["More than 3.5 Å below the face, neighbouring atoms move 0.6 Å against each other as the slab relaxes, so it may no longer be a piece of this crystal. So its figures are unreliable, and none is given as a value.", "The cut breaks 3.4 Hg–Br (3.07 Å) and 3.4 Hg–Te (2.70 Å) bonds per nm², besides 4.8 Hg–Br (3.54 Å) contacts, for the two new faces together."], "on_the_method": {"known_error": "None applies, since it gives no value."}}, "run_times": {"this_property": ["The learned potential PET-OMat, first guess at the structure, which DFT may not use (14 atoms): 8 s on 4 vCPUs (Intel Xeon).", "The learned potential PET-OMat, screening and relaxations of candidate slabs, 4 runs (at most 128 atoms): from 71 s (1 face) to 6.7 min (9 faces) on 16 vCPUs, summing to 12 min.", "r²SCAN+rVV10 relaxation in a fixed cell, 6 runs (cell with vacuum): from 49 s (42 atoms, 4 k-points, 9 steps) to 6.9 min (70 atoms, 6 k-points, 21 steps) on 16 vCPUs, summing to 20 min.", "r²SCAN+rVV10 single point, 20 runs: from 19 s (14 atoms, 42 k-points) to 5.6 min (84 atoms, 6 k-points, cell with vacuum) on 16 vCPUs, summing to 38 min.", "r²SCAN+rVV10 single point (14 atoms, 36 k-points): 35 s on 4 vCPUs (Intel Xeon).", "r²SCAN+rVV10 single point (168 atoms, 12 k-points, cell with vacuum): 13 min on 32 vCPUs (Intel Xeon).", "r²SCAN+rVV10 single point, 4 runs: from 24 s (14 atoms, 48 k-points) to 4.8 min (56 atoms, 6 k-points, cell with vacuum) on 4 vCPUs, summing to 6.5 min.", "r²SCAN+rVV10 single point with band energies, 3 runs (cell with vacuum): from 2.9 min (70 atoms, 9 k-points, bands at 12 k-points) to 4.0 min (84 atoms, 6 k-points, bands at 14 k-points) on 16 vCPUs (AMD EPYC), summing to 10 min.", "r²SCAN+rVV10 single point with band energies (14 atoms, 3×3×3 k-mesh, bands at 1 k-point): 21 s on 4 vCPUs (Intel Xeon).", "HSE06 single point with band energies (14 atoms, 3×3×3 k-mesh, bands at 2 k-points): 77 s on 16 vCPUs (Intel Xeon).", "HSE06 single point (42 atoms, 4 k-points, cell with vacuum): 1.9 min on 16 vCPUs (AMD EPYC).", "r²SCAN+rVV10 relaxation in a fixed cell (56 atoms, 4 k-points, cell with vacuum, 11 steps): 3.6 min on 16 vCPUs (Intel Xeon).", "Together these used 30 vCPU-hours.", "These runs were for 6 cuts of its faces together."]}}